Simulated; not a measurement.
{"formula": "C10H8N2O2", "space_group": "C2/c", "property": "band gap", "method": {"name": "HSE06, without phonons or spin–orbit coupling, but for the values that name the coupling", "program": "dft", "known_error": ""}, "notes": ["HSE06's band edges were sought on its k-mesh, at points where the ground state's bands lie at or near their edges, and where its own levels pointed to a narrower gap. So a place that symmetry doesn't fix is usually taken from those bands, and is only rough.", "Coordinates of k are in the reciprocal axes of the conventional cell."], "values": {"band_gap_eV": 3.69, "gap_type": "indirect, but nearly direct", "valence_top_at": "Γ", "conduction_bottom_at": "near k = (0.25, 0.22, −0.4)", "least_direct_gap_eV": 3.7, "least_direct_gap_at": "near k = (0.26, 0.2, −0.36)", "band_gap_with_spin_orbit_eV": 3.69}, "structure": {"cell": {"a": 12.314, "b": 5.367, "c": 12.236, "beta": 107.22}, "sites": [["C", "8f", 0.0377, 0.0074, 0.2137], ["C", "8f", 0.0954, 0.2089, 0.0684], ["C", "8f", 0.1137, 0.1845, 0.7163], ["C", "8f", 0.1746, 0.0246, 0.0731], ["C", "8f", 0.1845, 0.1765, 0.6469], ["H", "8f", 0.0793, 0.3653, 0.0094], ["H", "8f", 0.115, 0.3387, 0.7739], ["H", "8f", 0.2279, 0.0369, 0.017], ["H", "8f", 0.2468, 0.3208, 0.6508], ["O", "8f", 0.0518, 0.3642, 0.3726], ["N", "8f", 0.0263, 0.1995, 0.1371]], "relaxed_in": "r²SCAN+rVV10", "starting_structure": "a measured one from the Crystallography Open Database"}, "ground_state": {"method": "r²SCAN+rVV10", "program": "dft", "energy_above_hull_meV_per_atom": 383, "band_gap_eV": 2.9, "magnetic_order": "none"}, "notes_on_the_results": {"notes": ["Spin–orbit coupling doesn't change the gap in r²SCAN on this structure, and so is taken not to change HSE06's.", "The remaining notes are on the crystal's structure and ground state.", "Its volume ends 6% smaller than in the measured structure from which it began. The calculation leaves out thermal and zero-point expansion."]}, "run_times": {"this_property": ["HSE06 single point with band energies (44 atoms, 30 k-points, bands at 6 k-points): 25 s on 16 vCPUs (Intel Xeon).", "r²SCAN single point, 2 runs (44 atoms): 6 s (30 k-points) and 11 s (120 k-points) on 16 vCPUs (Intel Xeon).", "r²SCAN single point with band energies, 3 runs (44 atoms, 30 k-points): from 10 s (bands at 21 k-points) to 17 s (bands at 64 k-points) on 16 vCPUs (Intel Xeon), summing to 37 s.", "r²SCAN+SOC single point with band energies (44 atoms, 30 k-points, with a search for the band edges over many further k-points): 38 s on 16 vCPUs (Intel Xeon).", "Together these used 31 vCPU-minutes.", "Of these, the runs added for a study of the band edges with spin–orbit coupling (methods run: r²SCAN, r²SCAN+SOC) used 25 vCPU-minutes.", "A calculation may also rest on runs that weren't added for it."]}}